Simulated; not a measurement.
{"material": "amorphous Al₀.₈Y₀.₂O₁.₅ on GaSb", "family": "amorphous insulators on silicon, germanium and other cubic channels", "design": {"channel": "GaSb", "host": "Al", "guest": "Y", "share": 0.2, "nitrogen": 0}, "what": "one periodic stack of amorphous Al₀.₈Y₀.₂O₁.₅ and GaSb(001), with two interfaces", "formula": "Al56Ga48Y14O117Sb40", "method": "A stack is periodic, with two abrupt interfaces on GaSb(001), and has no native oxide, interlayer, hydrogen or fixed charge. Both of the channel's faces end in Ga. The insulator has just enough extra anions to take the electrons of the faces' cut bonds. The insulator was melted and quenched between the faces by the learned potential PET-MAD, with every mass set to 25 u, under restraints that keep the channel whole, its back bonds free of anions, the anions apart and the film unpolarised. Then r²SCAN relaxed it for up to about eight steps at one k-point, with the channel's inner planes held, and lined up the two sides by the potentials at their atoms. The insulator's edges are medians over 6 cells of the glass alone, which PET-MAD quenched and r²SCAN relaxed. They are from PBE0 with 1/ε∞ of exact exchange, in one snapshot of PET-MAD's zero-point and 300 K vibrations. The channel's edges are HSE06's at r²SCAN's lattice, with the valence edge raised as spin–orbit coupling raises r²SCAN's. The code is our DFT code, but for the channel's lattice and spin–orbit shift and the glass's ε∞, which are VASP's.", "check_against_measurements": {"summary": "This method failed its check, against internal photoemission from one group on 12 channels and photoemission from seven groups on silicon. Between channels, a change in the insulator's conduction edge over the channel's valence edge was 0.68 eV off (root mean square), where 0.5 was allowed and predicting no change gives 0.70. A change of insulator was 0.69 eV off for electrons, against 0.64, and 0.87 for holes, against 0.92. Without silica, both were about twice as far off as predicting no change. Against internal photoemission, the conduction edges of insulators other than silica lay 0.5 eV too low on silicon, on average, and 0.5 eV too high on germanium. Barriers for holes were 0.7 eV too high on average, and Al₂O₃'s and HfO₂'s on silicon 0.9 to 2.3 eV too high. Nine of the alloy channels weren't compared, SiGe among them. The channel's gap, which the barrier for electrons subtracts, is unchecked, as are the density, the permittivity and the bonds.", "properties": {}}, "caveats": ["The potential feels no long-range field, and it sets where the ions near the interface end up, and so the interface's dipole. Melting eight pairs again in r²SCAN moved their mean barriers by up to 0.7 eV, and the standard errors leave that out.", "A stack has a gap if r²SCAN gives it over 0.3 eV at its one k-point. The others are averaged in, and the mean is unsound if they are the majority.", "By our own rule, a cell is partly crystallised if its cations' strongest Bragg peak is over half a perfect crystal's. Glassy ones have 0.15 to 0.4 of it, and some lie between.", "The hybrid's gaps of these glasses can miss those of real films by about 2 eV either way. Silica's is 9.9 eV against a measured 8.9 (Afanas'ev and Stesmans, 2000)."], "against_photoemission": "This very pair wasn't compared. In the check's Al₂O₃ on GaSb, the insulator's conduction edge over the channel's valence edge is within 0.1 eV of one group's measured value, and the barrier for holes is 1.14 eV above what follows from that group's gap of the insulator. This design may miss by another amount.", "this_stack": {"electron_barrier_ev": 2.887, "hole_barrier_ev": 3.49, "r2scan_gap_at_one_k_point_ev": 1.174}, "mean_of_all_stacks": {"electron_barrier_ev": 2.418, "hole_barrier_ev": 3.958, "percent_with_a_gap": 100.0}, "partly_crystallised": false, "strongest_bragg_peak_of_the_cations": 0.183, "mean_atom_of_the_channel_faces": {"bonds_to_insulator_anions": 2.0, "bonds_to_insulator_cations": 0.375, "bonds_along_the_face": 0.0, "share_with_under_four_bonds": 0.0}, "largest_force_left_ev_angstrom": 0.108, "quench_ps": 14.1, "structure_from_learned_potential": {"lattice_angstrom": [[12.272, 0.0, 0.0], [0.0, 12.272, 0.0], [0.0, 0.0, 33.164]], "sites_fractional": [["Ga", 0.9895, 0.9573, 0.4605], ["Ga", 0.2554, 0.2719, 0.4636], ["Ga", 0.0251, 0.5307, 0.463], ["Ga", 0.22, 0.7412, 0.4666], ["Ga", 0.5183, 0.0387, 0.4649], ["Ga", 0.7369, 0.2244, 0.4616], ["Ga", 0.4667, 0.4533, 0.4558], ["Ga", 0.7586, 0.7713, 0.4557], ["Sb", 0.1251, 0.3847, 0.4164], ["Sb", 0.3673, 0.1281, 0.4173], ["Sb", 0.1299, 0.868, 0.4122], ["Sb", 0.367, 0.6233, 0.4204], ["Sb", 0.6298, 0.3679, 0.4152], ["Sb", 0.8838, 0.1177, 0.4196], ["Sb", 0.6146, 0.8863, 0.4173], ["Sb", 0.8735, 0.6235, 0.4163], ["Ga", 0.0009, 0.2511, 0.3718], ["Ga", 0.2532, 0.0018, 0.3694], ["Ga", 0.9961, 0.7464, 0.3689], ["Ga", 0.2515, 0.5037, 0.3696], ["Ga", 0.4964, 0.247, 0.3701], ["Ga", 0.7506, 0.0002, 0.371], ["Ga", 0.4962, 0.748, 0.3723], ["Ga", 0.7506, 0.4996, 0.3699], ["Sb", 0.125, 0.125, 0.3238], ["Sb", 0.375, 0.375, 0.3238], ["Sb", 0.125, 0.625, 0.3238], ["Sb", 0.375, 0.875, 0.3238], ["Sb", 0.625, 0.125, 0.3238], ["Sb", 0.875, 0.375, 0.3238], ["Sb", 0.625, 0.625, 0.3238], ["Sb", 0.875, 0.875, 0.3238], ["Ga", 0.0, 0.0, 0.2775], ["Ga", 0.25, 0.25, 0.2775], ["Ga", 0.0, 0.5, 0.2775], ["Ga", 0.25, 0.75, 0.2775], ["Ga", 0.5, 0.0, 0.2775], ["Ga", 0.75, 0.25, 0.2775], ["Ga", 0.5, 0.5, 0.2775], ["Ga", 0.75, 0.75, 0.2775], ["Sb", 0.125, 0.375, 0.2313], ["Sb", 0.375, 0.125, 0.2313], ["Sb", 0.125, 0.875, 0.2313], ["Sb", 0.375, 0.625, 0.2313], ["Sb", 0.625, 0.375, 0.2313], ["Sb", 0.875, 0.125, 0.2313], ["Sb", 0.625, 0.875, 0.2313], ["Sb", 0.875, 0.625, 0.2313], ["Ga", 0.0, 0.25, 0.185], ["Ga", 0.25, 0.0, 0.185], ["Ga", 0.0, 0.75, 0.185], ["Ga", 0.25, 0.5, 0.185], ["Ga", 0.5, 0.25, 0.185], ["Ga", 0.75, 0.0, 0.185], ["Ga", 0.5, 0.75, 0.185], ["Ga", 0.75, 0.5, 0.185], ["Sb", 0.125, 0.125, 0.1388], ["Sb", 0.375, 0.375, 0.1388], ["Sb", 0.125, 0.625, 0.1388], ["Sb", 0.375, 0.875, 0.1388], ["Sb", 0.625, 0.125, 0.1388], ["Sb", 0.875, 0.375, 0.1388], ["Sb", 0.625, 0.625, 0.1388], ["Sb", 0.875, 0.875, 0.1388], ["Ga", 0.0049, 0.9971, 0.0924], ["Ga", 0.2547, 0.2492, 0.0896], ["Ga", 0.0009, 0.5003, 0.091], ["Ga", 0.2543, 0.7491, 0.0927], ["Ga", 0.499, 0.9996, 0.091], ["Ga", 0.7531, 0.2511, 0.0926], ["Ga", 0.5045, 0.4933, 0.0929], ["Ga", 0.7537, 0.749, 0.0935], ["Sb", 0.1302, 0.3799, 0.0425], ["Sb", 0.3914, 0.1339, 0.0419], ["Sb", 0.1363, 0.8769, 0.0463], ["Sb", 0.3884, 0.6265, 0.0475], ["Sb", 0.6357, 0.38, 0.045], ["Sb", 0.8888, 0.1335, 0.0481], ["Sb", 0.6257, 0.8666, 0.047], ["Sb", 0.8871, 0.6396, 0.0465], ["Ga", 0.0313, 0.2308, 0.9972], ["Ga", 0.2465, 0.0196, 0.0021], ["Ga", 0.0316, 0.7415, 0.9978], ["Ga", 0.2463, 0.528, 0.0023], ["Ga", 0.552, 0.2312, 0.9959], ["Ga", 0.744, 0.0145, 0.0121], ["Ga", 0.5346, 0.7182, 0.9984], ["Ga", 0.7504, 0.5279, 0.0035], ["Al", 0.1045, 0.0126, 0.641], ["O", 0.6588, 0.3413, 0.7911], ["O", 0.9235, 0.6966, 0.546], ["O", 0.34, 0.4121, 0.5483], ["O", 0.4587, 0.9734, 0.9076], ["O", 0.8484, 0.7895, 0.6533], ["O", 0.6356, 0.1059, 0.9914], ["O", 0.7637, 0.3471, 0.6725], ["Y", 0.7938, 0.3587, 0.7399], ["Al", 0.9136, 0.9306, 0.9368], ["Al", 0.6996, 0.0862, 0.7022], ["O", 0.5248, 0.5383, 0.5757], ["O", 0.5387, 0.126, 0.8006], ["O", 0.0984, 0.371, 0.6619], ["O", 0.2389, 0.5917, 0.8032], ["Y", 0.1096, 0.3487, 0.8775], ["O", 0.3448, 0.9976, 0.7975], ["O", 0.4909, 0.7242, 0.9442], ["O", 0.1184, 0.6098, 0.6171], ["O", 0.4799, 0.2953, 0.7441], ["O", 0.5636, 0.2611, 0.9398], ["O", 0.5155, 0.3464, 0.8583], ["Al", 0.0308, 0.4415, 0.7916], ["Al", 0.1896, 0.2291, 0.7869], ["O", 0.4485, 0.9845, 0.5069], ["O", 0.0882, 0.1511, 0.6545], ["O", 0.8411, 0.4686, 0.9678], ["O", 0.9804, 0.4765, 0.5109], ["O", 0.2194, 0.0384, 0.5361], ["O", 0.619, 0.1429, 0.4859], ["O", 0.3967, 0.3248, 0.4787], ["Al", 0.8218, 0.3739, 0.9317], ["O", 0.403, 0.169, 0.5586], ["O", 0.3113, 0.3825, 0.8791], ["O", 0.124, 0.6348, 0.4852], ["Al", 0.4084, 0.5412, 0.5457], ["O", 0.9199, 0.357, 0.8915], ["O", 0.1413, 0.6372, 0.9843], ["O", 0.2518, 0.8253, 0.8051], ["Al", 0.8879, 0.6546, 0.6728], ["Al", 0.7815, 0.6484, 0.5472], ["O", 0.4151, 0.5535, 0.6456], ["Al", 0.4195, 0.2961, 0.5317], ["O", 0.5802, 0.6986, 0.687], ["O", 0.8512, 0.1059, 0.6038], ["Al", 0.5786, 0.3716, 0.9066], ["O", 0.3257, 0.232, 0.807], ["Al", 0.6458, 0.2069, 0.5345], ["O", 0.114, 0.333, 0.8086], ["Al", 0.8883, 0.8277, 0.5234], ["Al", 0.3765, 0.5012, 0.9008], ["Al", 0.519, 0.016, 0.8579], ["Y", 0.6924, 0.1134, 0.9283], ["O", 0.2729, 0.3808, 0.6215], ["O", 0.7404, 0.5135, 0.5402], ["Y", 0.8236, 0.4706, 0.8477], ["O", 0.7518, 0.7486, 0.5105], ["Al", 0.3762, 0.5938, 0.8114], ["Al", 0.8142, 0.4413, 0.6347], ["O", 0.2017, 0.2682, 0.7347], ["Y", 0.9115, 0.205, 0.6589], ["O", 0.4006, 0.6094, 0.865], ["O", 0.8878, 0.0101, 0.8174], ["Y", 0.5719, 0.6465, 0.6246], ["O", 0.1406, 0.1261, 0.9915], ["O", 0.0215, 0.9179, 0.665], ["O", 0.6604, 0.017, 0.8677], ["Al", 0.3851, 0.415, 0.6507], ["O", 0.0173, 0.185, 0.862], ["Al", 0.5015, 0.723, 0.7379], ["O", 0.4914, 0.8786, 0.8358], ["O", 0.6809, 0.5, 0.6326], ["O", 0.5046, 0.5188, 0.5039], ["O", 0.3895, 0.1095, 0.7318], ["O", 0.3239, 0.213, 0.6631], ["Al", 0.1016, 0.6266, 0.7291], ["O", 0.2668, 0.9508, 0.871], ["O", 0.7231, 0.7096, 0.5907], ["O", 0.3647, 0.9065, 0.5792], ["O", 0.8833, 0.3417, 0.6065], ["O", 0.2427, 0.8347, 0.5098], ["Y", 0.1204, 0.8677, 0.8974], ["O", 0.8169, 0.2362, 0.9433], ["O", 0.4582, 0.4826, 0.7909], ["Al", 0.215, 0.9674, 0.8199], ["O", 0.9554, 0.293, 0.7173], ["O", 0.7717, 0.262, 0.5158], ["O", 0.0202, 0.5011, 0.8385], ["O", 0.4424, 0.9953, 0.6585], ["O", 0.7984, 0.583, 0.7039], ["Al", 0.6271, 0.3995, 0.6663], ["O", 0.081, 0.726, 0.8533], ["Al", 0.0237, 0.6068, 0.8725], ["Al", 0.0868, 0.3514, 0.7152], ["O", 0.5629, 0.3278, 0.5388], ["Al", 0.8925, 0.9084, 0.6877], ["Al", 0.1354, 0.9185, 0.5471], ["O", 0.602, 0.0045, 0.722], ["O", 0.6877, 0.9318, 0.6195], ["O", 0.16, 0.7969, 0.5771], ["Al", 0.0177, 0.0718, 0.83], ["Al", 0.8008, 0.9913, 0.8591], ["Al", 0.9372, 0.0382, 0.5697], ["Y", 0.6157, 0.7101, 0.8233], ["Al", 0.3511, 0.2517, 0.715], ["O", 0.0754, 0.9369, 0.8355], ["O", 0.4391, 0.8597, 0.7391], ["O", 0.2296, 0.1668, 0.9013], ["O", 0.1407, 0.0973, 0.7993], ["Al", 0.3558, 0.9014, 0.6349], ["O", 0.107, 0.5411, 0.907], ["O", 0.9945, 0.1551, 0.5403], ["Al", 0.3509, 0.6418, 0.6803], ["O", 0.0315, 0.0101, 0.9248], ["Al", 0.1655, 0.7099, 0.8093], ["Y", 0.3985, 0.81, 0.8954], ["O", 0.7136, 0.4048, 0.8985], ["O", 0.0662, 0.7079, 0.7713], ["Al", 0.3845, 0.2707, 0.8564], ["O", 0.4436, 0.7139, 0.7926], ["Al", 0.467, 0.9894, 0.7123], ["O", 0.8887, 0.4214, 0.7883], ["Al", 0.7128, 0.0682, 0.6134], ["Al", 0.1928, 0.624, 0.9346], ["Al", 0.2962, 0.787, 0.5565], ["O", 0.6267, 0.1326, 0.5775], ["Y", 0.4861, 0.1608, 0.6286], ["O", 0.8524, 0.8758, 0.891], ["O", 0.3261, 0.6519, 0.5496], ["O", 0.0682, 0.0012, 0.5882], ["O", 0.842, 0.0931, 0.8921], ["Y", 0.9253, 0.333, 0.5441], ["O", 0.5113, 0.338, 0.6453], ["O", 0.6514, 0.1389, 0.6548], ["Y", 0.9323, 0.8353, 0.7932], ["O", 0.6575, 0.5363, 0.8311], ["O", 0.9912, 0.8102, 0.9505], ["Y", 0.0811, 0.6143, 0.5517], ["O", 0.4222, 0.6045, 0.7253], ["O", 0.602, 0.47, 0.7135], ["O", 0.9214, 0.5367, 0.6386], ["O", 0.179, 0.2282, 0.589], ["Al", 0.2176, 0.3623, 0.5723], ["Al", 0.3646, 0.0285, 0.5441], ["Al", 0.59, 0.6254, 0.9281], ["O", 0.0159, 0.6778, 0.6912], ["Al", 0.3307, 0.0561, 0.9019], ["O", 0.3002, 0.5319, 0.9462], ["O", 0.7825, 0.7778, 0.8267], ["Al", 0.135, 0.1113, 0.9366], ["O", 0.6455, 0.6176, 0.9779], ["Y", 0.1387, 0.7645, 0.6506], ["Al", 0.7806, 0.8347, 0.6077], ["O", 0.2521, 0.0, 0.9465], ["O", 0.872, 0.867, 0.4705], ["O", 0.7993, 0.9785, 0.9622], ["O", 0.0394, 0.2317, 0.9395], ["O", 0.8591, 0.9075, 0.5672], ["O", 0.8847, 0.8608, 0.736], ["O", 0.0161, 0.922, 0.5164], ["Al", 0.4039, 0.1207, 0.7853], ["Al", 0.3947, 0.8571, 0.7931], ["O", 0.8334, 0.0452, 0.6859], ["O", 0.3567, 0.7624, 0.6485], ["O", 0.1956, 0.2641, 0.515], ["O", 0.357, 0.4019, 0.7029], ["O", 0.2231, 0.938, 0.6453], ["O", 0.4258, 0.1354, 0.869], ["O", 0.6683, 0.698, 0.8924], ["Al", 0.5727, 0.4283, 0.818], ["Al", 0.1398, 0.1568, 0.5457], ["Al", 0.6652, 0.6095, 0.7156], ["Al", 0.8014, 0.7434, 0.8786], ["Al", 0.9257, 0.205, 0.9043], ["Al", 0.0612, 0.4827, 0.6283], ["O", 0.7061, 0.2001, 0.7355], ["O", 0.0898, 0.4325, 0.5769], ["O", 0.6298, 0.6792, 0.7595], ["O", 0.8832, 0.6266, 0.8802], ["O", 0.0793, 0.4813, 0.742], ["Al", 0.5952, 0.226, 0.7684], ["O", 0.5165, 0.4978, 0.9196], ["Al", 0.4606, 0.4549, 0.7365], ["O", 0.2407, 0.7469, 0.9162], ["Al", 0.1945, 0.255, 0.6419], ["Al", 0.6067, 0.4699, 0.5402], ["O", 0.2177, 0.6554, 0.6988]]}, "structure_after_r2scan": {"lattice_angstrom": [[12.272, 0.0, 0.0], [0.0, 12.272, 0.0], [0.0, 0.0, 33.164]], "sites_fractional": [["Ga", 0.9833, 0.9518, 0.4606], ["Ga", 0.2487, 0.2708, 0.4646], ["Ga", 0.0189, 0.5292, 0.4629], ["Ga", 0.2164, 0.7362, 0.4668], ["Ga", 0.5127, 0.0338, 0.4652], ["Ga", 0.7314, 0.2198, 0.4618], ["Ga", 0.4636, 0.4485, 0.456], ["Ga", 0.7524, 0.7681, 0.4558], ["Sb", 0.122, 0.385, 0.4167], ["Sb", 0.3622, 0.1266, 0.4184], ["Sb", 0.1269, 0.8652, 0.4127], ["Sb", 0.3651, 0.6196, 0.4211], ["Sb", 0.6265, 0.3642, 0.4155], ["Sb", 0.8815, 0.1158, 0.4204], ["Sb", 0.6116, 0.8854, 0.4172], ["Sb", 0.8692, 0.6229, 0.4161], ["Ga", 0.9994, 0.2496, 0.3719], ["Ga", 0.2506, 0.9996, 0.3697], ["Ga", 0.9939, 0.7444, 0.3689], ["Ga", 0.2501, 0.5024, 0.3695], ["Ga", 0.493, 0.244, 0.3703], ["Ga", 0.7494, 0.9986, 0.3711], ["Ga", 0.4944, 0.7461, 0.3724], ["Ga", 0.7481, 0.4969, 0.3698], ["Sb", 0.125, 0.125, 0.3238], ["Sb", 0.375, 0.375, 0.3238], ["Sb", 0.125, 0.625, 0.3238], ["Sb", 0.375, 0.875, 0.3238], ["Sb", 0.625, 0.125, 0.3238], ["Sb", 0.875, 0.375, 0.3238], ["Sb", 0.625, 0.625, 0.3238], ["Sb", 0.875, 0.875, 0.3238], ["Ga", 0.0, 0.0, 0.2775], ["Ga", 0.25, 0.25, 0.2775], ["Ga", 0.0, 0.5, 0.2775], ["Ga", 0.25, 0.75, 0.2775], ["Ga", 0.5, 0.0, 0.2775], ["Ga", 0.75, 0.25, 0.2775], ["Ga", 0.5, 0.5, 0.2775], ["Ga", 0.75, 0.75, 0.2775], ["Sb", 0.125, 0.375, 0.2313], ["Sb", 0.375, 0.125, 0.2313], ["Sb", 0.125, 0.875, 0.2313], ["Sb", 0.375, 0.625, 0.2313], ["Sb", 0.625, 0.375, 0.2313], ["Sb", 0.875, 0.125, 0.2313], ["Sb", 0.625, 0.875, 0.2313], ["Sb", 0.875, 0.625, 0.2313], ["Ga", 0.0, 0.25, 0.185], ["Ga", 0.25, 0.0, 0.185], ["Ga", 0.0, 0.75, 0.185], ["Ga", 0.25, 0.5, 0.185], ["Ga", 0.5, 0.25, 0.185], ["Ga", 0.75, 0.0, 0.185], ["Ga", 0.5, 0.75, 0.185], ["Ga", 0.75, 0.5, 0.185], ["Sb", 0.125, 0.125, 0.1388], ["Sb", 0.375, 0.375, 0.1388], ["Sb", 0.125, 0.625, 0.1388], ["Sb", 0.375, 0.875, 0.1388], ["Sb", 0.625, 0.125, 0.1388], ["Sb", 0.875, 0.375, 0.1388], ["Sb", 0.625, 0.625, 0.1388], ["Sb", 0.875, 0.875, 0.1388], ["Ga", 0.0041, 0.9973, 0.0924], ["Ga", 0.2524, 0.2515, 0.0896], ["Ga", 0.9993, 0.5013, 0.0909], ["Ga", 0.2527, 0.7502, 0.0928], ["Ga", 0.4969, 0.001, 0.0911], ["Ga", 0.7505, 0.2537, 0.0927], ["Ga", 0.5018, 0.4953, 0.0925], ["Ga", 0.7516, 0.7508, 0.0936], ["Sb", 0.1266, 0.3804, 0.0419], ["Sb", 0.3882, 0.1359, 0.0419], ["Sb", 0.1322, 0.8736, 0.0457], ["Sb", 0.3836, 0.6273, 0.0465], ["Sb", 0.6333, 0.3824, 0.0448], ["Sb", 0.8843, 0.1335, 0.0488], ["Sb", 0.6217, 0.8666, 0.0468], ["Sb", 0.8839, 0.64, 0.0467], ["Ga", 0.0238, 0.2303, 0.9984], ["Ga", 0.2407, 0.021, 0.0041], ["Ga", 0.027, 0.7368, 0.997], ["Ga", 0.2406, 0.5296, 0.0011], ["Ga", 0.5484, 0.2337, 0.9961], ["Ga", 0.7389, 0.0161, 0.0129], ["Ga", 0.5301, 0.7186, 0.9981], ["Ga", 0.7476, 0.5297, 0.0032], ["Al", 0.0957, 0.0072, 0.6408], ["O", 0.6508, 0.3429, 0.7882], ["O", 0.9177, 0.6899, 0.546], ["O", 0.3333, 0.4059, 0.5474], ["O", 0.4444, 0.9666, 0.9096], ["O", 0.8392, 0.7814, 0.6536], ["O", 0.6316, 0.1088, 0.9926], ["O", 0.7556, 0.341, 0.672], ["Y", 0.7907, 0.3519, 0.7397], ["Al", 0.9044, 0.9267, 0.9376], ["Al", 0.6903, 0.0805, 0.7018], ["O", 0.5181, 0.5305, 0.576], ["O", 0.5309, 0.1318, 0.7999], ["O", 0.095, 0.3676, 0.6618], ["O", 0.2317, 0.5905, 0.8034], ["Y", 0.1202, 0.3249, 0.8832], ["O", 0.3389, 0.9955, 0.7987], ["O", 0.4827, 0.7217, 0.9443], ["O", 0.1087, 0.6043, 0.6169], ["O", 0.4698, 0.2937, 0.7426], ["O", 0.5604, 0.2626, 0.94], ["O", 0.5158, 0.3444, 0.8574], ["Al", 0.0224, 0.4332, 0.7927], ["Al", 0.1837, 0.2315, 0.7891], ["O", 0.4437, 0.978, 0.5071], ["O", 0.0796, 0.1457, 0.6548], ["O", 0.8392, 0.4691, 0.9683], ["O", 0.9759, 0.4721, 0.5107], ["O", 0.2125, 0.0334, 0.5352], ["O", 0.6142, 0.1379, 0.4858], ["O", 0.392, 0.3199, 0.4786], ["Al", 0.8212, 0.3768, 0.9311], ["O", 0.3954, 0.164, 0.5578], ["O", 0.313, 0.3732, 0.8808], ["O", 0.1187, 0.6317, 0.4852], ["Al", 0.4018, 0.5346, 0.5459], ["O", 0.9195, 0.3568, 0.891], ["O", 0.1314, 0.6301, 0.9815], ["O", 0.2461, 0.8232, 0.8075], ["Al", 0.8792, 0.6465, 0.673], ["Al", 0.7759, 0.6421, 0.5469], ["O", 0.4071, 0.5486, 0.6452], ["Al", 0.415, 0.2911, 0.5314], ["O", 0.5714, 0.6938, 0.6865], ["O", 0.8434, 0.0978, 0.6037], ["Al", 0.5766, 0.3718, 0.9061], ["O", 0.3208, 0.2288, 0.8081], ["Al", 0.6406, 0.2008, 0.5344], ["O", 0.1133, 0.3364, 0.8137], ["Al", 0.8827, 0.8212, 0.5233], ["Al", 0.3719, 0.4966, 0.9007], ["Al", 0.5088, 0.0083, 0.8618], ["Y", 0.6877, 0.1166, 0.9291], ["O", 0.2678, 0.3711, 0.6195], ["O", 0.7347, 0.5069, 0.5406], ["Y", 0.8184, 0.4668, 0.8458], ["O", 0.7461, 0.7427, 0.5104], ["Al", 0.3689, 0.5911, 0.8113], ["Al", 0.8065, 0.4336, 0.6339], ["O", 0.1937, 0.2674, 0.7366], ["Y", 0.9028, 0.1978, 0.6585], ["O", 0.3927, 0.6048, 0.8651], ["O", 0.8785, 0.0078, 0.8181], ["Y", 0.5652, 0.6402, 0.6242], ["O", 0.1299, 0.1225, 0.9939], ["O", 0.011, 0.9123, 0.6639], ["O", 0.6502, 0.0141, 0.8701], ["Al", 0.3767, 0.41, 0.6494], ["O", 0.0142, 0.1772, 0.8639], ["Al", 0.4925, 0.7192, 0.7377], ["O", 0.4821, 0.8749, 0.8375], ["O", 0.6743, 0.4944, 0.6327], ["O", 0.4987, 0.5131, 0.5043], ["O", 0.3807, 0.1056, 0.7317], ["O", 0.3142, 0.2068, 0.6636], ["Al", 0.0934, 0.6217, 0.7293], ["O", 0.2527, 0.9548, 0.8722], ["O", 0.7166, 0.7029, 0.5904], ["O", 0.356, 0.9028, 0.5792], ["O", 0.8773, 0.3345, 0.6061], ["O", 0.2364, 0.8294, 0.5103], ["Y", 0.1087, 0.8642, 0.8964], ["O", 0.8132, 0.2391, 0.9434], ["O", 0.4502, 0.4799, 0.7904], ["Al", 0.2076, 0.967, 0.8202], ["O", 0.9496, 0.287, 0.7157], ["O", 0.7667, 0.2558, 0.5159], ["O", 0.9889, 0.5296, 0.8277], ["O", 0.4333, 0.9903, 0.6585], ["O", 0.7904, 0.5767, 0.7052], ["Al", 0.6191, 0.394, 0.6661], ["O", 0.0721, 0.7259, 0.8531], ["Al", 0.0127, 0.6048, 0.8701], ["Al", 0.0797, 0.3474, 0.7147], ["O", 0.5578, 0.3219, 0.539], ["Al", 0.8832, 0.9017, 0.6873], ["Al", 0.1298, 0.9123, 0.5465], ["O", 0.5921, 0.0009, 0.7222], ["O", 0.6806, 0.9247, 0.6193], ["O", 0.1535, 0.7918, 0.5772], ["Al", 0.0092, 0.0687, 0.8298], ["Al", 0.7911, 0.9909, 0.8598], ["Al", 0.93, 0.0313, 0.5694], ["Y", 0.6107, 0.7078, 0.8227], ["Al", 0.3414, 0.2485, 0.7147], ["O", 0.0671, 0.9342, 0.834], ["O", 0.4306, 0.8565, 0.7398], ["O", 0.2191, 0.1684, 0.9046], ["O", 0.1342, 0.0988, 0.8007], ["Al", 0.3463, 0.8969, 0.6349], ["O", 0.1028, 0.5328, 0.901], ["O", 0.9856, 0.1477, 0.5396], ["Al", 0.3415, 0.6366, 0.6796], ["O", 0.0223, 0.0059, 0.9263], ["Al", 0.1576, 0.7083, 0.8093], ["Y", 0.3872, 0.8042, 0.8957], ["O", 0.7112, 0.4062, 0.8986], ["O", 0.0635, 0.7114, 0.7697], ["Al", 0.3882, 0.2669, 0.8555], ["O", 0.4367, 0.7112, 0.7931], ["Al", 0.4573, 0.9851, 0.7121], ["O", 0.8861, 0.3859, 0.7915], ["Al", 0.7046, 0.0609, 0.613], ["Al", 0.1824, 0.6166, 0.9313], ["Al", 0.2895, 0.7811, 0.5569], ["O", 0.6195, 0.1264, 0.5773], ["Y", 0.4774, 0.1558, 0.6279], ["O", 0.8428, 0.8749, 0.8916], ["O", 0.3204, 0.6462, 0.5503], ["O", 0.0623, 0.9972, 0.5876], ["O", 0.8325, 0.0956, 0.8914], ["Y", 0.9201, 0.3276, 0.5434], ["O", 0.5031, 0.3326, 0.6449], ["O", 0.6422, 0.1318, 0.6542], ["Y", 0.9258, 0.8319, 0.7928], ["O", 0.6523, 0.5344, 0.8305], ["O", 0.9816, 0.8062, 0.9508], ["Y", 0.0757, 0.6075, 0.5513], ["O", 0.412, 0.6016, 0.7251], ["O", 0.5905, 0.4674, 0.7122], ["O", 0.9132, 0.5286, 0.6392], ["O", 0.1677, 0.2204, 0.5891], ["Al", 0.2098, 0.3522, 0.5702], ["Al", 0.3574, 0.0234, 0.5433], ["Al", 0.5834, 0.6242, 0.928], ["O", 0.0067, 0.6712, 0.6915], ["Al", 0.3204, 0.0549, 0.9037], ["O", 0.2916, 0.5278, 0.945], ["O", 0.7782, 0.7711, 0.8271], ["Al", 0.1252, 0.1046, 0.9392], ["O", 0.6398, 0.618, 0.9779], ["Y", 0.1296, 0.7587, 0.6503], ["Al", 0.7737, 0.8276, 0.6076], ["O", 0.2435, 0.0019, 0.9484], ["O", 0.8649, 0.8636, 0.4709], ["O", 0.7929, 0.9805, 0.9629], ["O", 0.0323, 0.2279, 0.9409], ["O", 0.8531, 0.9002, 0.5673], ["O", 0.8768, 0.8571, 0.7359], ["O", 0.0105, 0.9141, 0.5162], ["Al", 0.3973, 0.1177, 0.7849], ["Al", 0.3875, 0.8542, 0.7939], ["O", 0.8237, 0.0385, 0.6857], ["O", 0.3459, 0.7579, 0.6484], ["O", 0.1867, 0.2619, 0.5164], ["O", 0.3463, 0.3988, 0.7017], ["O", 0.214, 0.933, 0.646], ["O", 0.4194, 0.1316, 0.8713], ["O", 0.6595, 0.6975, 0.8922], ["Al", 0.5671, 0.428, 0.8164], ["Al", 0.1304, 0.1492, 0.5459], ["Al", 0.6562, 0.6048, 0.715], ["Al", 0.7948, 0.7398, 0.8792], ["Al", 0.9187, 0.2049, 0.9042], ["Al", 0.0535, 0.4764, 0.6279], ["O", 0.698, 0.1963, 0.7343], ["O", 0.0834, 0.4259, 0.5768], ["O", 0.6207, 0.6742, 0.759], ["O", 0.8758, 0.6238, 0.8842], ["O", 0.0683, 0.4752, 0.7427], ["Al", 0.5867, 0.2271, 0.7663], ["O", 0.5113, 0.4959, 0.9197], ["Al", 0.4501, 0.4522, 0.7352], ["O", 0.2286, 0.7437, 0.9159], ["Al", 0.1867, 0.2495, 0.6414], ["Al", 0.6009, 0.4641, 0.5403], ["O", 0.2083, 0.6479, 0.6981]]}, "definitions": "The barrier for holes is the channel's valence edge less the insulator's, and that for electrons is the insulator's conduction edge less the channel's. By our own rule, the glass's valence edge passes over one filled level for every 20 anions, which in oxides usually puts it 0.2 to 0.7 eV under the highest, and with nitrogen can put it further. Its conduction edge passes over up to as many empty levels that are spread over fewer than ten atoms.", "run_times": ["r²SCAN and HSE06 on the channel's crystal in our DFT code (8 atoms): 64 s on 16 vCPUs (AMD EPYC).", "melt, quench and vibrations of the glass with PET-MAD, 6 runs (115 atoms): 1,023 to 2,769 s each on 4 vCPUs (AMD EPYC, Intel Xeon).", "r²SCAN relaxation of the glass in our DFT code, 6 runs (115 atoms): 111 to 410 s each on 16 vCPUs (AMD EPYC, Intel Xeon).", "levels of the glass in our DFT code, once with HSE06 and twice with dielectric-dependent PBE0, 6 runs (115 atoms): 162 to 197 s each on 16 vCPUs (AMD EPYC).", "melt and quench of the insulator on the channel with PET-MAD, 10 runs (275 atoms): 1,035 to 1,740 s each on 16 vCPUs (AMD EPYC, Intel Xeon).", "r²SCAN relaxation of the stack in our DFT code, 10 runs (275 atoms): 276 to 1,028 s each on 16 vCPUs (AMD EPYC, Intel Xeon)."]}